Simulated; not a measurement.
{"formula": "Cs2NaAcI6", "space_group": "Fm-3m", "property": "spin–orbit splittings at the band edges", "method": {"name": "r²SCAN with spin–orbit coupling", "program": "dft", "known_error": "In our tests on 11 semiconductors with no atom heavier than tellurium, r²SCAN's split-off energies were typically 5% under the measured ones (in Carrier and Wei, arXiv:cond-mat/0403409), while its gaps are usually too narrow, and its spin splittings have had only one test against measurement (Sakano et al., arXiv:1205.3005)."}, "notes": ["The bands, and so the gap, were made self-consistent with spin–orbit coupling, with no atom moved.", "The crystal has an inversion, which with time reversal keeps every level twofold, so no band's spins are split.", "The remaining notes are on the crystal's structure and ground state.", "The gap of a halide in r²SCAN+rVV10 is typically 25 to 35% too narrow, by our tests.", "With spin–orbit coupling a gap in r²SCAN+rVV10 is usually too narrow, so it needn't be nearer the real one than the gap without."], "structure": {"cell": {"a": 12.528}, "sites": [["Cs", "8c", 0.25, 0.25, 0.25], ["Na", "4a", 0, 0, 0], ["Ac", "4b", 0.5, 0.5, 0.5], ["I", "24e", 0.244, 0, 0]], "relaxed_in": "r²SCAN+rVV10", "starting_structure": "a guess, made by putting other elements into another crystal's structure, and relaxing or resizing it with learned potentials"}, "values": {"r²SCAN_gap_without_the_coupling_eV": 4.19, "r²SCAN_gap_with_the_coupling_eV": 3.94, "valence_top_at": "Γ", "conduction_bottom_at": "Γ", "valence_spin_splitting_meV": 0, "valence_spin_splitting_coefficient_α_eV_Å": 0, "conduction_spin_splitting_meV": 0, "conduction_spin_splitting_coefficient_α_eV_Å": 0}, "ground_state": {"method": "r²SCAN+rVV10", "program": "dft", "energy_above_hull_meV_per_atom": 69, "magnetic_order": "none"}, "notes_on_the_results": {"notes": ["Without the coupling, the valence edge at Γ is a threefold level. With it, the second pair of levels there lies under 1 meV lower than the first, and the third 156 meV lower. The closest fit to one threefold level has a split-off energy of 156 meV. That doesn't count as a value, since without the coupling another level lies only 288 meV beyond it, and may be among those pairs.", "Without the coupling, the conduction edge at Γ is a threefold level. With it, the second pair of levels there lies under 1 meV higher than the first, and the third 190 meV higher. The closest fit to one threefold level has a split-off energy of 190 meV, with the reverse of the coupling's sign in p orbitals. That doesn't count as a value, since without the coupling another level lies only 184 meV beyond it, and may be among those pairs."]}, "run_times": {"this_property": ["r²SCAN single point, 2 runs (10 atoms): 17 s (3×3×3 k-mesh) and 27 s (5×5×5 k-mesh) on 4 vCPUs (Intel Xeon).", "r²SCAN single point with band energies, 2 runs (10 atoms, 3×3×3 k-mesh): 21 s (bands at 2 k-points) and 51 s (bands at 22 k-points) on 4 vCPUs (Intel Xeon).", "r²SCAN+SOC single point with band energies (10 atoms, 3×3×3 k-mesh, with a search for the band edges over many further k-points): 97 s on 16 vCPUs (Intel Xeon).", "Together these used 34 vCPU-minutes."]}}